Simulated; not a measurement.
{"formula": "Y3Ir2Si3", "space_group": "Cmcm", "property": "orbital make-up of the electronic states", "method": {"name": "r²SCAN, with Löwdin's projections of the states", "program": "our DFT code", "known_error": "In our tests on 61 crystals, our DFT code and VASP agreed within 0.05 eV on a centre and 1 point on a share nine times in ten, but another choice of orbitals often changes a share by 10 to 60% of itself, and typically moves a centre by 0.1 eV, or by 0.3 for an early metal's d and 0.7 for a metal's p."}, "notes": ["Our DFT code projects the states on free atoms' orbitals, made orthogonal by Löwdin's method, and our own script averages over energy, so counts and shares are approximate.", "A shell's centre is the mean energy of the middle 80% of its filled states, over all its element's atoms, and its marks are the means around their 10% and 90% points. Its count includes its share of the bonds, so a formally empty shell has one too.", "Energies are from the Fermi level, and states are counted down to −12 eV, or −17 for Y 4d and Si 3p. A shell may have gaps between its marks, so its centre is a mean and needn't be a level. Weight in a distant band can pull a mark far out, and the centre too.", "Densities of states are of both spins, and are converged to about 5%, except beside narrow peaks and in dips. Those at the Fermi level are averaged over about 0.1 eV, so beside a steep edge they take in its tail.", "The rest of the states lies in shells that aren't named, such as most elements' outer s, or in no orbital, as between the atoms. Most metals' empty p shells aren't projected on, so their neighbours' counts and shares take in part of that weight.", "The d shell of Y is wide enough to take in part of the neighbours' states, so its weight in the filled states and at the Fermi level can be too high.", "These states are calculated without spin–orbit coupling, which would split Ir 5d."], "structure": {"cell": {"a": 4.186, "b": 10.673, "c": 13.628}, "sites": [["Y", "4c", 0, 0.1445, 0.25], ["Y", "8f", 0, 0.4225, 0.1151], ["Ir", "8f", 0, 0.2865, 0.5812], ["Si", "4c", 0, 0.8339, 0.25], ["Si", "8f", 0, 0.1132, 0.039]], "relaxed_in": "r²SCAN", "starting_structure": "a calculated one, made by putting other elements into a structure from the Materials Project or the Crystallography Open Database and relaxing it with the learned potential PET-OMat"}, "values": {"filled_shells": {"Y 4d": {"electrons_per_atom": 2.1, "centre_eV": -2.69, "lower_mark_eV": -7.3, "upper_mark_eV": -0.5}, "Ir 5d": {"electrons_per_atom": 8.1, "centre_eV": -3.33, "lower_mark_eV": -5.4, "upper_mark_eV": -1.4}, "Si 3p": {"electrons_per_atom": 2.9, "centre_eV": -3.46, "lower_mark_eV": -6.0, "upper_mark_eV": -1.0}}, "states_at_the_fermi_level_per_eV_per_atom": 0.46, "mean_states_per_eV_per_atom_in_ranges_from_the_fermi_level": {"−1.5 to 0 eV": 0.5, "−0.3 to 0 eV": 0.47, "0 to 0.3 eV": 0.47, "0 to 1.5 eV": 0.5}, "shares_at_the_fermi_level_percent": {"Y 4d": 43, "Ir 5d": 30, "Si 3p": 20, "the rest": 7}, "states_at_the_fermi_level_per_eV_per_atom_of_its_element": {"Y 4d": 0.52, "Ir 5d": 0.54, "Si 3p": 0.24}}, "ground_state": {"method": "r²SCAN", "program": "our DFT code", "energy_above_hull_meV_per_atom": 9, "magnetic_order": "none"}, "notes_on_the_results": {"notes": ["Within 1.5 eV of the Fermi level the density of states, per eV and atom and averaged over about 0.1 eV, is highest (0.81) at +0.45 eV. It stays above half of that from −0.33 to +0.93 eV. Within 1.5 eV of the Fermi level it is lowest (0.28) at −0.45 eV."]}, "run_times": {"this_property": ["Our DFT code, r²SCAN single point with density of states (16 atoms, 243 k-points, 1,445-point k-mesh for the density of states): 43 s on 16 vCPUs (AMD EPYC)."]}}